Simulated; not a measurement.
{"formula": "ScZrTaO6", "space_group": "P4_2nm", "property": "orbital make-up of the electronic states", "method": {"name": "r²SCAN, with Löwdin's projections of the states", "program": "our DFT code", "known_error": "In our tests on 61 crystals, our DFT code and VASP agreed within 0.05 eV on a centre and 1 point on a share nine times in ten, but another choice of orbitals often changes a share by 10 to 60% of itself, and typically moves a centre by 0.1 eV, or by 0.3 for an early metal's d and 0.7 for a metal's p."}, "notes": ["Our DFT code projects the states on free atoms' orbitals, made orthogonal by Löwdin's method, and our own script averages over energy, so counts and shares are approximate.", "A shell's centre is the mean energy of the middle 80% of its filled states, over all its element's atoms, and its marks are the means around their 10% and 90% points. Its count includes its share of the bonds, so a formally empty shell has one too.", "What a shell has below the lowest energy that is counted, as in the 2s bands of N, O and F, is left out, so its count can be short.", "Energies are from the valence-band top, and states are counted down to −12 eV. A shell may have gaps between its marks, so its centre is a mean and needn't be a level. Weight in a distant band can pull a mark far out, and the centre too.", "The shares of the highest filled and the lowest empty state are means over any states that are degenerate with them. Those within 0.3 eV can differ, since a flatter band nearby can outweigh that state.", "The rest of the states lies in shells that aren't named, such as most elements' outer s, or in no orbital, as between the atoms. Most metals' empty p shells aren't projected on, so their neighbours' counts and shares take in part of that weight.", "The d shell of Sc is wide enough to take in part of the neighbours' states, so its weight in the filled states can be too high.", "These states are calculated without spin–orbit coupling, which would split Ta 5d.", "The remaining notes are on the crystal's structure and ground state.", "In a wide-gap oxide of Ti, V, Nb, Ta, Mo or W, the gap in r²SCAN is typically 0 to 15% below the measured edge of absorption, by our tests."], "structure": {"cell": {"a": 4.799, "c": 9.518}, "sites": [["Sc", "2a", 0, 0, 0], ["Zr", "2a", 0, 0, 0.333], ["Ta", "2a", 0, 0, 0.6671], ["O", "4c", 0.1907, 0.1907, 0.5089], ["O", "4c", 0.1918, 0.1918, 0.8252], ["O", "4c", 0.205, 0.205, 0.1688]], "relaxed_in": "r²SCAN", "starting_structure": "a calculated one from the Alexandria database"}, "values": {"filled_shells": {"Sc 3d": {"electrons_per_atom": 1.1, "centre_eV": -2.96, "lower_mark_eV": -4.5, "upper_mark_eV": -1.3}, "Zr 4d": {"electrons_per_atom": 1.7, "centre_eV": -3.44, "lower_mark_eV": -4.8, "upper_mark_eV": -1.5}, "Ta 5d": {"electrons_per_atom": 2.3, "centre_eV": -3.93, "lower_mark_eV": -4.8, "upper_mark_eV": -2.2}, "O 2p": {"electrons_per_atom": 4.9, "centre_eV": -2.44, "lower_mark_eV": -4.5, "upper_mark_eV": -0.9}}, "shares_within_0.3_eV_of_the_valence_band_top_percent": {"O 2p": 99, "the rest": 1}, "shares_within_0.3_eV_of_the_conduction_band_bottom_percent": {"Ta 5d": 44, "Zr 4d": 28, "Sc 3d": 17, "O 2p": 8, "the rest": 3}, "shares_of_the_highest_filled_state_percent": {"O 2p": 99}, "shares_of_the_lowest_empty_state_percent": {"Ta 5d": 48, "Zr 4d": 33, "Sc 3d": 14, "O 2p": 4, "the rest": 1}}, "ground_state": {"method": "r²SCAN", "program": "our DFT code", "energy_above_hull_meV_per_atom": 37, "magnetic_order": "none"}, "run_times": {"this_property": ["Our DFT code, r²SCAN single point with density of states (18 atoms, 108 k-points, 864-point k-mesh for the density of states): 25 s on 16 vCPUs (AMD EPYC)."]}}